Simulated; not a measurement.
{"formula": "LaMg3Ag2", "space_group": "P6/mmm", "property": "Bader charges", "method": {"name": "r²SCAN, with Bader's analysis of the density", "program": "our DFT code", "known_error": "In our tests on over 100 crystals, our DFT code's and VASP's mean charges of an element differed by 0.01 e in the median, and by about 0.3 e at most, in perchlorates, where our DFT code's match a calculation with all the electrons."}, "notes": ["A Bader charge is not an oxidation state: in a salt it's usually smaller, and in an alloy it also counts how the atoms share the space.", "Our own script averages the atoms' charges, and gives any maximum of the density on a bond between two like atoms of a non-metal or metalloid to those atoms.", "Electrons between the atoms, as in an electride, count as an atom's unless the density has a maximum there."], "structure": {"cell": {"a": 10.231, "c": 4.62}, "sites": [["La", "1a", 0, 0, 0], ["La", "2d", "1/3", "2/3", 0.5], ["Mg", "3f", 0.5, 0, 0], ["Mg", "6k", 0.2997, 0, 0.5], ["Ag", "6l", 0.1876, 0.3752, 0]], "relaxed_in": "r²SCAN", "starting_structure": "a calculated one from the Alexandria database"}, "values": {"mean_charges_e": {"La": 1.35, "Mg": 1.22, "Ag": -2.5}, "mean_basin_volumes_Å3": {"La": 27.3, "Mg": 10.2, "Ag": 40.9}}, "ground_state": {"method": "r²SCAN", "program": "our DFT code", "energy_above_hull_meV_per_atom": 0, "magnetic_order": "none"}, "run_times": {"this_property": ["Our DFT code, r²SCAN single point with Bader charges (18 atoms, 275 k-points): 18 s on 16 vCPUs (Intel Xeon)."]}}